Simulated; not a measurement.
{"formula": "CaPdF4", "space_group": "P2_1/c", "property": "altermagnetism and spin splitting", "method": {"name": "r²SCAN", "program": "dft", "known_error": "Its classing of a given order agreed with a second analysis for all 137 antiferromagnets in our tests, and r²SCAN overstated the largest splitting by 40% in the one metal that we set against photoemission (Yang et al., arXiv:2405.12575)."}, "notes": ["These values belong to the calculated collinear order, which may well not be the real one, and another order would have others.", "In the calculated order, spins are opposed in all of the Pd–Pd pairs at 3.88 Å and in none at 5.40 Å. The real crystal's pattern can be another.", "The remaining notes are on the crystal's structure and ground state.", "r²SCAN can choose the wrong magnetic order, or give one to a crystal that really has none."], "caution": "Some of these results are doubtful; see the notes after them.", "values": {"is_altermagnet": true, "largest_spin_moment_within_a_sphere_μB": 1.39, "wave_type": "d", "mean_splitting_in_the_top_1_eV_of_filled_states_eV": 0.023, "mean_splitting_in_the_bottom_1_eV_of_empty_states_eV": 0.009, "largest_splitting_in_those_filled_states_eV": 0.1, "is_clearly_below_other_sorts_of_order": false, "best_other_order_less_best_altermagnet_meV_per_magnetic_atom": 0.0}, "structure": {"cell": {"a": 5.403, "b": 5.481, "c": 5.494, "beta": 92.23}, "sites": [["Ca", "2a", 0, 0, 0], ["Pd", "2d", 0.5, 0, 0.5], ["F", "4e", 0.1683, 0.1639, 0.3461], ["F", "4e", 0.3308, 0.6839, 0.3079]], "relaxed_in": "r²SCAN", "starting_structure": "a calculated one from the Alexandria database"}, "ground_state": {"method": "r²SCAN", "program": "dft", "energy_above_hull_meV_per_atom": 37, "magnetic_order": "antiferromagnetic"}, "notes_on_the_results": {"notes": ["It is an altermagnet, of d-wave type. No translation or inversion takes one spin's atoms to the other's, but a twofold screw rotation does. So the two spins' bands are split, with a sign that changes across two surfaces through Γ. Of the orders that were searched, the best that isn't an altermagnet lies within 0.5 meV per Pd of it, which is too close to rank. That compares the best order of each sort on the structure and k-points of the search's rougher runs, and so leaves out what each gains by relaxing. An order that alternates from cell to cell is no altermagnet. For each of the 7 distinct ways to double the cell, the one that is most like this order was also run, with no atom moved from this order's own relaxed structure. The lowest of those, which alternates across the (100) planes, lies within 0.5 meV per Pd of it, which is too close to rank. The energy that is given for the best other order counts the lowest of the doubled cells too.", "The splittings leave out spin–orbit coupling, and are between each band and the same band of the other spin at its k-point. A mean splitting is over a mesh of 1,009 k-points that is skewed to keep off the planes where symmetry allows no splitting. The largest splitting found in the top 1 eV of the filled states is 0.10 eV, between −0.14 and −0.04 eV from the valence top, at a point near k = (0.14, 0.25, −0.3). Bands are paired in order of energy, which understates a splitting where they cross. Here k is in the reciprocal axes of the conventional cell.", "The remaining notes are on the crystal's structure and ground state.", "Another structure of this formula, one from the Materials Project in space group I4/mcm, lies 29 meV per atom below the crystal.", "Without a U, the gap in r²SCAN of a compound with moments on an open d shell can be several times too narrow."]}, "run_times": {"this_property": ["r²SCAN single point with band energies (12 atoms, 250 k-points, bands at 504 k-points, spin-polarised): 31 s on 16 vCPUs (Intel Xeon).", "r²SCAN single point, 8 runs (spin-polarised): from 9 s (12 atoms, 128 k-points) to 15 s (24 atoms, 64 k-points) on 16 vCPUs (AMD EPYC), summing to 94 s.", "Together these used 33 vCPU-minutes."]}}